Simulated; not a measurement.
{"formula": "Cs3AgSn2Cl9", "space_group": "P-3m1", "property": "orbital make-up of the electronic states", "method": {"name": "r²SCAN+rVV10, with Löwdin's projections of the states", "program": "our DFT code", "known_error": "In our tests on 61 crystals, our DFT code and VASP agreed within 0.05 eV on a centre and 1 point on a share nine times in ten, but another choice of orbitals often changes a share by 10 to 60% of itself, and typically moves a centre by 0.1 eV, or by 0.3 for an early metal's d and 0.7 for a metal's p."}, "notes": ["Our DFT code projects the states on free atoms' orbitals, made orthogonal by Löwdin's method, and our own script averages over energy, so counts and shares are approximate.", "A shell's centre is the mean energy of the middle 80% of its filled states, over all its element's atoms, and its marks are the means around their 10% and 90% points. Its count includes its share of the bonds, so a formally empty shell has one too.", "Energies are from the Fermi level, and states are counted down to −12 eV, or −17 for Cs 5p, Sn 5s, Sn 5p and Cl 3p. A shell may have gaps between its marks, so its centre is a mean and needn't be a level. Weight in a distant band can pull a mark far out, and the centre too.", "Densities of states are of both spins, and are converged to about 5%, except beside narrow peaks and in dips. Those at the Fermi level are averaged over about 0.1 eV, so beside a steep edge they take in its tail.", "The empty d shell of Cs isn't projected on, though those of Ca, Sr and Ba are. So the other atoms' figures take in part of that weight, and can read up to about a fifth higher than they would beside one of those three.", "The rest of the states lies in shells that aren't named, such as most elements' outer s, or in no orbital, as between the atoms. Most metals' empty p shells aren't projected on, so their neighbours' counts and shares take in part of that weight.", "These states are calculated without spin–orbit coupling, which would split Cs 5p and Sn 5p."], "caution": "The crystal's structure or ground state is in some doubt; see the notes after the results.", "structure": {"cell": {"a": 7.548, "c": 9.259}, "sites": [["Cs", "1a", 0, 0, 0], ["Cs", "2d", "1/3", "2/3", 0.3381], ["Ag", "1b", 0, 0, 0.5], ["Sn", "2d", "1/3", "2/3", 0.8229], ["Cl", "3e", 0.5, 0, 0], ["Cl", "6i", 0.1673, 0.8327, 0.6635]], "relaxed_in": "r²SCAN+rVV10", "starting_structure": "a calculated one from the Alexandria database"}, "values": {"filled_shells": {"Cs 5p": {"electrons_per_atom": 6.0, "centre_eV": -8.38, "lower_mark_eV": -8.5, "upper_mark_eV": -8.3}, "Ag 4d": {"electrons_per_atom": 9.8, "centre_eV": -3.28, "lower_mark_eV": -4.8, "upper_mark_eV": -2.0}, "Sn 5s": {"electrons_per_atom": 1.7, "centre_eV": -5.77, "lower_mark_eV": -10.9, "upper_mark_eV": -0.4}, "Sn 5p": {"electrons_per_atom": 1.5, "centre_eV": null, "lower_mark_eV": null, "upper_mark_eV": -2.5}, "Cl 3p": {"electrons_per_atom": 5.6, "centre_eV": -3.63, "lower_mark_eV": -5.6, "upper_mark_eV": -2.6}}, "states_at_the_fermi_level_per_eV_per_atom": 0.24, "mean_states_per_eV_per_atom_in_ranges_from_the_fermi_level": {"−1.5 to 0 eV": 0.11, "−0.3 to 0 eV": 0.21, "0 to 0.3 eV": 0.18, "0 to 1.5 eV": 0.044}, "shares_at_the_fermi_level_percent": {"Cl 3p": 49, "Sn 5s": 34, "Ag 4d": 7, "Sn 5p": 5, "the rest": 6}, "states_at_the_fermi_level_per_eV_per_atom_of_its_element": {"Ag 4d": 0.26, "Sn 5s": 0.61, "Sn 5p": 0.086, "Cl 3p": 0.2}}, "ground_state": {"method": "r²SCAN+rVV10", "program": "our DFT code", "energy_above_hull_meV_per_atom": 54, "magnetic_order": "none"}, "notes_on_the_results": {"notes": ["Part of Sn 5p lies far down, among the s bands, which pull its lower mark down to −16.0 eV, and can pull its centre too, which comes out at −7.19 eV, so neither is given as a value.", "Within 1.5 eV of the Fermi level the density of states, per eV and atom and averaged over about 0.1 eV, is highest (0.28) at −0.05 eV. It stays above half of that from −0.23 to +0.23 eV. Within 1.5 eV of the Fermi level it is lowest (0.000) at +1.35 eV.", "The remaining notes are on the crystal's structure and ground state.", "The ground state's Fermi level lies about 0.4 eV below a gap of about 1.8 eV, with 1 hole between them for every 15 atoms.", "In our runs, under 1% of the halogen-rich crystals that began from a measured structure were metals without moments. So the real crystal may distort, split its valences or take moments, and have a gap, though HSE06 seldom opened one in such a metal's own structure."]}, "run_times": {"this_property": ["Our DFT code, r²SCAN+rVV10 single point with density of states (15 atoms, 144 k-points, 700-point k-mesh for the density of states): 36 s on 16 vCPUs (Intel Xeon)."]}}